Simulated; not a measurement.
{"material": "amorphous Hf₃₁Ti₂₈Al₂₃Y₁₈ oxide", "family": "amorphous high-κ oxides", "design": {"base": "Al", "second": "Hf", "second_percent": 31, "third": "Y", "third_percent": 18, "fourth": "Ti", "fourth_percent": 28, "nitrogen": 0}, "nominal_atomic_percent": {"Al": 8.23, "Hf": 11.09, "O": 64.22, "Ti": 10.02, "Y": 6.44}, "method": "One cell of this glass, which learned potentials quenched from the melt and DFT then relaxed. One cell's values scatter about the glass's. Springs kept the hot anions from pairing. So fast a quench leaves more disorder than a real glass has, and the composition may really crystallise or unmix. VASP then calculated the cells in r²SCAN+rVV10 at one k-point, without spin. A cell counts as relaxed if no force is over 0.15 eV/Å. A learned potential proposes how the ions follow a strain or a field, and directions in which it slides are pinned. That can leave one cell's modulus a fifth too high. The moduli are Voigt's averages, an upper bound. Neighbours are counted within 1.32 times the cation's usual distance to its three nearest anions, and their means are over the cations. The mean bond length averages each kind of bond's median. The formation energy is from the elements' crystals and molecules, whose runs had their own cutoff and k-meshes, with no correction. The electrons' responses are plain r²SCAN's. The spectrum is of independent electrons on a finer mesh, with the empty bands raised by HSE06's shift. Tauc's line is fitted where α is 30,000 to 200,000 per cm, and no gap is given where it ends well below the cells' lowest transitions. The index is at 633 nm, from ε∞ in a finite field, with that spectrum's dispersion.", "check_against_measurements": {"summary": "Against measurements on dense films and bulk glasses of oxides and oxynitrides, this method's mean error, and its root-mean-square error in a change, were: density 1% low and 5% (45 cases); Young's modulus 18% low and 21% (29 cases); index 1% high and 3% (34 cases); dielectric constant κ 3% low and 37% (76 cases); Tauc gap 13% low and 23% (31 cases, and 1 with no value). Over amorphous materials of all sorts, they were 1% high and 2% for 50 bond lengths, and 1% high and 13% for 53 coordination numbers. No formation energy or thermal conductivity was compared.", "properties": {"density": {"bar": "met", "least_change_taken_as_resolved": "12%"}, "Young's modulus": {"bar": "missed, with an error in a change of 21% (23% among films), against a bar of 11% and 64% for predicting no change", "least_change_taken_as_resolved": "26%"}, "refractive index": {"bar": "missed, with an error in a change of 4.1% among films, against a bar of 3.5% and 19% for predicting no change", "least_change_taken_as_resolved": "7%"}, "dielectric constant κ": {"bar": "missed, with an error in a change of 37% (45% among films), against a bar of 15% and 90% for predicting no change", "least_change_taken_as_resolved": "57%"}, "Tauc gap": {"bar": "missed, with an error in a change of 23%, against a bar of 9% and 39% for predicting no change", "least_change_taken_as_resolved": "26%"}, "mean bond length": {"bar": "missed, with an error in a change of 2.7% among films, against a bar of 2% and 22% for predicting no change", "least_change_taken_as_resolved": "4%"}, "mean coordination number": {"bar": "missed, with an error in a change of 13% (15% among films), against a bar of 10% and 69% for predicting no change", "least_change_taken_as_resolved": "17%"}}}, "atoms_in_the_cell": {"Al": 8, "Hf": 11, "O": 63, "Ti": 10, "Y": 6}, "density_g_per_cm3": 5.864, "youngs_modulus_gpa": 145.873, "mean_coordination": 5.743, "mean_bond_length_angstrom": 2.052, "formation_energy_ev_per_atom": -3.524, "bulk_modulus_gpa": 125.969, "shear_modulus_gpa": 55.805, "failures": [], "structure_from_the_learned_potential": {"cubic_cell_side_angstrom": 10.597, "positions_angstrom": {"Al": [[6.931, 7.843, 7.824], [0.907, 1.593, 7.964], [5.203, 6.458, 3.415], [1.607, 9.541, 9.358], [0.721, 7.676, 5.187], [4.324, 4.758, 7.382], [4.202, 7.244, 5.801], [0.892, 0.36, 5.298]], "Hf": [[5.818, 0.208, 6.102], [1.209, 10.122, 2.037], [4.072, 6.897, 9.404], [5.039, 4.199, 0.92], [1.466, 4.079, 5.702], [9.377, 5.847, 7.793], [8.883, 4.324, 0.5], [8.995, 0.496, 3.39], [6.762, 7.692, 0.765], [9.773, 7.839, 10.495], [9.205, 2.29, 6.075]], "O": [[2.683, 10.579, 5.348], [5.719, 6.461, 5.108], [1.798, 0.076, 7.997], [3.498, 4.318, 5.911], [8.533, 2.334, 10.548], [2.416, 7.601, 6.147], [5.484, 6.178, 0.121], [0.488, 0.558, 3.614], [7.439, 0.881, 1.931], [4.344, 0.938, 10.566], [8.483, 7.723, 8.68], [6.005, 4.067, 4.407], [7.309, 1.438, 6.674], [4.882, 0.175, 7.882], [10.25, 3.736, 4.885], [5.309, 10.142, 4.104], [4.796, 2.656, 2.476], [1.937, 10.534, 0.101], [10.563, 6.324, 9.388], [9.853, 7.342, 6.371], [1.598, 8.642, 3.662], [6.542, 7.285, 2.685], [5.859, 3.991, 7.233], [7.042, 0.42, 9.542], [0.945, 5.263, 2.446], [1.002, 1.988, 6.217], [3.554, 4.941, 8.905], [1.661, 1.702, 1.643], [8.378, 4.051, 6.729], [9.882, 0.231, 1.463], [0.253, 3.845, 0.52], [0.727, 8.326, 1.128], [1.12, 5.871, 4.877], [6.973, 4.165, 1.648], [5.648, 3.251, 9.985], [0.739, 9.345, 6.136], [2.347, 3.324, 3.789], [8.222, 9.085, 0.429], [10.514, 9.258, 9.2], [7.206, 9.109, 6.589], [9.584, 0.393, 5.479], [8.129, 2.208, 4.178], [4.748, 1.813, 5.217], [0.573, 4.612, 7.465], [9.749, 1.477, 7.953], [3.887, 7.574, 3.922], [8.141, 5.312, 4.381], [8.513, 6.433, 0.743], [4.172, 5.417, 2.508], [8.409, 4.635, 9.175], [8.136, 9.482, 3.764], [4.434, 8.989, 6.126], [4.611, 6.534, 7.383], [2.932, 3.628, 0.721], [2.903, 8.532, 8.728], [5.49, 9.316, 0.744], [2.638, 6.561, 0.122], [7.411, 6.392, 6.915], [9.298, 4.086, 2.545], [9.916, 7.178, 3.814], [5.78, 8.293, 9.088], [1.848, 2.453, 9.158], [3.253, 10.181, 2.476]], "Ti": [[8.362, 0.565, 0.441], [10.141, 5.375, 3.767], [3.552, 9.464, 4.125], [7.628, 3.806, 3.336], [4.295, 3.161, 4.227], [5.426, 10.252, 9.561], [1.602, 3.511, 2.001], [6.856, 4.876, 5.985], [2.673, 1.679, 0.028], [2.683, 9.311, 6.88]], "Y": [[1.506, 4.769, 9.591], [9.417, 9.524, 7.311], [5.271, 0.492, 2.102], [7.877, 7.621, 4.665], [2.276, 6.915, 2.267], [7.232, 2.719, 8.658]]}}, "structure_relaxed_by_dft": {"cubic_cell_side_angstrom": 10.594, "positions_angstrom": {"Al": [[6.922, 7.834, 7.823], [0.907, 1.597, 7.968], [5.206, 6.438, 3.429], [1.605, 9.54, 9.355], [0.717, 7.673, 5.184], [4.332, 4.758, 7.387], [4.21, 7.245, 5.812], [0.888, 0.363, 5.291]], "Hf": [[5.812, 0.204, 6.1], [1.21, 10.126, 2.028], [4.072, 6.9, 9.408], [5.034, 4.204, 0.91], [1.473, 4.072, 5.7], [9.373, 5.845, 7.792], [8.871, 4.328, 0.491], [8.991, 0.493, 3.38], [6.767, 7.681, 0.775], [9.769, 7.851, 10.486], [9.204, 2.289, 6.07]], "O": [[2.678, 10.577, 5.344], [5.721, 6.464, 5.122], [1.809, 0.084, 7.994], [3.496, 4.33, 5.916], [8.516, 2.344, 10.552], [2.418, 7.604, 6.135], [5.483, 6.174, 0.132], [0.488, 0.558, 3.607], [7.439, 0.889, 1.93], [4.35, 0.938, 10.572], [8.478, 7.722, 8.675], [6.005, 4.089, 4.389], [7.309, 1.429, 6.663], [4.903, 0.195, 7.888], [10.258, 3.72, 4.865], [5.305, 10.132, 4.11], [4.796, 2.653, 2.471], [1.945, 10.527, 0.101], [10.557, 6.322, 9.391], [9.845, 7.346, 6.362], [1.591, 8.64, 3.666], [6.545, 7.257, 2.69], [5.865, 3.989, 7.218], [7.044, 0.417, 9.545], [0.954, 5.246, 2.456], [1.002, 1.984, 6.217], [3.553, 4.949, 8.907], [1.667, 1.699, 1.636], [8.381, 4.042, 6.724], [9.883, 0.235, 1.457], [0.247, 3.841, 0.531], [0.727, 8.329, 1.122], [1.114, 5.866, 4.885], [6.972, 4.145, 1.633], [5.633, 3.248, 9.967], [0.737, 9.347, 6.138], [2.351, 3.319, 3.793], [8.218, 9.087, 0.429], [10.51, 9.262, 9.185], [7.186, 9.101, 6.581], [9.578, 0.393, 5.466], [8.131, 2.213, 4.168], [4.751, 1.822, 5.207], [0.563, 4.603, 7.457], [9.742, 1.483, 7.95], [3.896, 7.565, 3.923], [8.146, 5.308, 4.396], [8.496, 6.435, 0.724], [4.171, 5.389, 2.53], [8.388, 4.644, 9.167], [8.14, 9.464, 3.745], [4.419, 8.994, 6.141], [4.622, 6.535, 7.393], [2.936, 3.626, 0.718], [2.901, 8.529, 8.723], [5.482, 9.308, 0.748], [2.647, 6.556, 0.139], [7.416, 6.384, 6.92], [9.283, 4.12, 2.541], [9.923, 7.176, 3.805], [5.777, 8.286, 9.09], [1.841, 2.454, 9.165], [3.25, 10.176, 2.476]], "Ti": [[8.363, 0.57, 0.438], [10.135, 5.368, 3.771], [3.544, 9.452, 4.121], [7.623, 3.802, 3.324], [4.296, 3.172, 4.214], [5.426, 10.247, 9.568], [1.607, 3.509, 2.006], [6.867, 4.877, 5.976], [2.68, 1.682, 0.032], [2.666, 9.31, 6.874]], "Y": [[1.503, 4.767, 9.594], [9.391, 9.529, 7.306], [5.271, 0.49, 2.109], [7.886, 7.617, 4.672], [2.266, 6.912, 2.278], [7.225, 2.715, 8.646]]}}, "run_times": ["melt and quench on the learned potential PET-MAD-S 1.6 (with VASP's single points, to correct its pressure), 6 runs (98 to 103 atoms): 5,067 to 11,330 s each on 4 vCPUs (AMD EPYC, Intel Xeon).", "r²SCAN+rVV10 relaxation in VASP, 6 runs (98 to 103 atoms): 380 to 2,079 s each on 16 vCPUs (AMD EPYC, Intel Xeon).", "r²SCAN response to a field in VASP, 4 runs (98 to 103 atoms): 1,486 to 2,116 s each on 16 vCPUs (AMD EPYC).", "r²SCAN+rVV10 force constants in VASP, 4 runs (98 to 103 atoms): 731 to 1,111 s each on 16 vCPUs (AMD EPYC, Intel Xeon).", "r²SCAN+rVV10 elastic constants in VASP, 6 runs (98 to 103 atoms): 1,258 to 2,578 s each on 16 vCPUs (AMD EPYC).", "HSE06 levels in VASP, 4 runs (98 to 103 atoms): 274 to 388 s each on 16 vCPUs (AMD EPYC).", "r²SCAN optical spectrum in VASP, 4 runs (98 to 103 atoms): 544 to 746 s each on 16 vCPUs (AMD EPYC, Intel Xeon)."]}